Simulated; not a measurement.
{"formula": "Mn3(BO3)2", "space_group": "Pnnm", "property": "effective masses", "method": {"name": "r²SCAN+U without spin–orbit coupling or phonons, as the bare bands' conductivity masses, averaged over each edge's carriers at 300 K", "program": "The DFT code and BoltzTraP2 26.3.1"}, "notes": ["A carrier's mass is the harmonic mean over directions.", "The distance to the next band is the least at one k-point, among the states within 0.1 eV of the edge.", "The moments are held in their order, which a real crystal may have lost at 300 K. Another order, even of nearly the same energy, can halve or double a heavy mass.", "These masses can depend strongly on the U, and with the same U two codes differed by a quarter in one of our tests. Real carriers in such a crystal may hop as small polarons, which are left out.", "Coordinates of k are in the reciprocal axes of the conventional cell.", "The remaining notes are on the crystal's structure and ground state.", "A non-collinear magnetic order, of which none was calculated, may be lower.", "In our tests on oxides of divalent Mn or Ni, the gap in r²SCAN with a U was mostly too narrow, by up to 1.8 eV.", "r²SCAN+U can choose the wrong magnetic order, or give one to a crystal that really has none."], "caution": "Some of these results are doubtful; see the notes after them.", "values": {"electron_mass_mₑ": 0.48, "electron_masses_by_direction_mₑ": {"along b": 0.4, "along c": 0.53, "along a": 0.54}, "electron_density_of_states_mass_mₑ": 0.48, "effective_density_of_conduction_states_at_300_K_per_cm3": 8.3e+18, "conduction_bottom_at": "Γ", "distance_to_the_next_conduction_band_of_its_spin_eV": 0.88, "hole_mass_mₑ": 7.0, "hole_masses_by_direction_mₑ": {"along a": 4.2, "along b": 7.0, "along c": 24}, "hole_density_of_states_mass_mₑ": 12, "effective_density_of_valence_states_at_300_K_per_cm3": 1.1e+21, "valence_top_at": "near k = (0, 0.25, 0)", "distance_to_the_next_valence_band_of_its_spin_eV": 0.01}, "structure": {"cell": {"a": 4.653, "b": 5.694, "c": 8.73}, "sites": [["Mn", "2a", 0, 0, 0], ["Mn", "4f", 0, 0.5, 0.1885], ["B", "4g", 0.4614, 0.2575, 0], ["O", "4g", 0.253, 0.6817, 0], ["O", "8h", 0.1886, 0.7129, 0.3653]], "relaxed_in": "r²SCAN+U (U = 1.7 eV on Mn)", "starting_structure": "a measured one from the Crystallography Open Database"}, "ground_state": {"method": "r²SCAN+U", "program": "dft", "energy_above_hull_meV_per_atom": 0, "magnetic_order": "antiferromagnetic", "kind_of_order_is_decided_in_this_method": false}, "notes_on_the_results": {"notes": ["The remaining notes are on the crystal's structure and ground state.", "The magnetic order is undecided, since the lowest states are too close to rank with confidence.", "The gap depends on the order: in r²SCAN+U and on the same k-points, another state, with a net moment of 5.0 μB per formula unit, has a gap that is 0.17 eV narrower."], "on_the_method": {"known_error": "We have no test on magnets or on bands as narrow as its holes', whose masses depend strongly on the functional and the U, and whose real carriers often hop as small polarons."}}, "run_times": {"this_property": ["r²SCAN+U single point with band energies, 6 runs (22 atoms, 192 k-points, spin-polarised): from 37 s (bands at 1 k-point) to 2.0 min (bands at 320 k-points) on 16 vCPUs (AMD EPYC), summing to 8.2 min.", "r²SCAN+U single point with band energies (22 atoms, 192 k-points, bands at 37 k-points, spin-polarised): 11 s on one H100 GPU.", "BoltzTraP2, band interpolation and Boltzmann transport (22 atoms, 10 bands, 625 irreducible k-points): 32 s on 4 vCPUs (Intel Xeon).", "Together these used 2.2 vCPU-hours and 11 s of an H100."]}}